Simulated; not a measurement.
{"formula": "Sc4CoRh3", "space_group": "Pmmm", "property": "Bader charges", "method": {"name": "r²SCAN, with Bader's analysis of the density", "program": "our DFT code", "known_error": "In our tests on over 100 crystals, our DFT code's and VASP's mean charges of an element differed by 0.01 e in the median, and by about 0.3 e at most, in perchlorates, where our DFT code's match a calculation with all the electrons."}, "notes": ["Sites are numbered by element in the order of the structure's list, and are given only where an element's atoms differ by 0.05 e or more.", "A Bader charge is not an oxidation state: in a salt it's usually smaller, and in an alloy it also counts how the atoms share the space.", "Our own script averages the atoms' charges, and gives any maximum of the density on a bond between two like atoms of a non-metal or metalloid to those atoms.", "Electrons between the atoms, as in an electride, count as an atom's unless the density has a maximum there.", "The remaining notes are on the crystal's structure and ground state.", "r²SCAN puts the magnetic metals Cr, Fe and Co too low in energy beside many of their compounds, so one that has been made can seem unstable, most of all where that element is among its competing phases.", "r²SCAN can give a metal moments that are too large, or that the real one lacks, and can choose the wrong order."], "values": {"mean_charges_e": {"Sc": 1.54, "Co": -1.22, "Rh": -1.64}, "charges_of_unlike_sites_e": {"Sc1": 1.51, "Sc2": 1.57, "Sc3": 1.54, "Rh1": -1.55, "Rh2": -1.69}, "mean_basin_volumes_Å3": {"Sc": 10.3, "Co": 19.7, "Rh": 23.3}}, "structure": {"cell": {"a": 3.183, "b": 4.527, "c": 9.071}, "sites": [["Sc", "1a", 0, 0, 0], ["Sc", "1c", 0, 0, 0.5], ["Sc", "2r", 0, 0.5, 0.246], ["Co", "1f", 0.5, 0.5, 0], ["Rh", "1h", 0.5, 0.5, 0.5], ["Rh", "2s", 0.5, 0, 0.2499]], "relaxed_in": "r²SCAN", "starting_structure": "a calculated one from the Alexandria database"}, "ground_state": {"method": "r²SCAN", "program": "our DFT code", "energy_above_hull_meV_per_atom": 3, "magnetic_order": "antiferromagnetic"}, "run_times": {"this_property": ["Our DFT code, r²SCAN single point with Bader charges (16 atoms, 320 k-points, spin-polarised): 47 s on 16 vCPUs (AMD EPYC)."]}}